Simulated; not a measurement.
{"formula": "SrAg2SiSeS3", "space_group": "P1", "property": "Pockels effect", "method": {"name": "r²SCAN perturbation theory for χ⁽²⁾, the Raman tensors, the Born charges and the vibrations at Γ, in a clamped cell at 0 K and at low optical frequency", "program": "The DFT code, with our own scripts for combining those by Veithen, Gonze and Ghosez's formula", "known_error": "In our tests on three crystals whose gaps in r²SCAN are under 1.5 eV, CdSe's r was 0.9 times the measured one, GaAs's 1.4 times, and CuCl's had the wrong sign."}, "notes": ["r is in Voigt's notation, with x along a and y in the plane of a and b. Symmetry gives the entries that aren't listed, and all change sign in the inverted crystal.", "Each largest value is over all polarisations of the light and directions of the field. The field's sense, which isn't given, is the one that makes r positive, and its parts' signs follow that.", "A field E changes the refractive index n by −n³rE/2.", "The electrons' and the ions' parts are given for the six largest entries only.", "The remaining notes are on the crystal's structure and ground state.", "r²SCAN puts Cu's and Ag's filled d levels too high, so such a compound's gap is typically 0.6 to 1.1 eV too narrow, and can close."], "values": {"largest_r_pm_per_V": 3.41, "largest_n3r_pm_per_V": 48.7, "largest_n3r_over_the_permittivity_along_the_field_pm_per_V": 3.75, "of_the_largest_r": {"light_polarised": "at θ = 44° from z and φ = 30° from x", "field": "at θ = 29° from z and φ = 115° from x", "electrons_part_pm_per_V": 0.24, "ions_part_pm_per_V": 3.18, "clamped_permittivity_along_the_field": 15.8, "vibrations_that_give_most": [{"frequency_cm-1": 84, "part_pm_per_V": 1.05, "kinetic_energy": "37% on Sr, 32% on Ag, 15% on S and 12% on Se"}, {"frequency_cm-1": 53, "part_pm_per_V": 0.73, "kinetic_energy": "59% on Ag, 19% on Sr and 14% on S"}]}, "of_the_largest_n3r_over_the_permittivity": {"light_polarised": "at θ = 86° from z and φ = −75° from x", "field": "at θ = 87° from z and φ = 116° from x", "refractive_index": 2.43, "r_pm_per_V": 3.12, "electrons_part_pm_per_V": 0.52, "ions_part_pm_per_V": 2.6, "clamped_permittivity_along_the_field": 11.9, "vibrations_that_give_most": [{"frequency_cm-1": 48, "part_pm_per_V": 0.85, "kinetic_energy": "51% on Ag, 22% on Se and 22% on Sr"}, {"frequency_cm-1": 84, "part_pm_per_V": 0.42, "kinetic_energy": "37% on Sr, 32% on Ag, 15% on S and 12% on Se"}]}, "r_pm_per_V": {"r22": 2.23, "r11": 1.94, "r53": -1.88, "r32": -1.82, "r43": -1.6, "r21": -1.27, "r62": -1.26, "r23": 0.96, "r31": -0.94, "r63": -0.64, "r33": -0.52, "r42": -0.5, "r61": 0.44, "r13": -0.38, "r12": 0.37, "r51": 0.35, "r41": 0.31, "r52": -0.24}, "electrons_parts_pm_per_V": {"r22": 0.54, "r11": 0.78, "r53": -0.14, "r32": -0.29, "r43": -0.28, "r21": -0.03}, "ions_parts_pm_per_V": {"r22": 1.69, "r11": 1.16, "r53": -1.74, "r32": -1.53, "r43": -1.32, "r21": -1.24}, "refractive_indices_for_light_polarised": {"at θ = 55° from z and φ = −32° from x": 2.314, "at θ = 35° from z and φ = 150° from x": 2.467, "at θ = 89° from z and φ = 58° from x": 2.537}}, "structure": {"cell": {"a": 6.167, "b": 6.19, "c": 6.189, "alpha": 111.87, "beta": 102.84, "gamma": 112.93}, "sites": [["Ag", "1a", 0, 0, 0], ["Ag", "1a", 0.4114, -0.0004, 0.3831], ["Sr", "1a", 0.2029, 0.5058, 0.6864], ["Si", "1a", 0.688, 0.4887, 0.1705], ["Se", "1a", 0.0402, 0.8768, 0.5289], ["S", "1a", 0.352, 0.493, 0.2], ["S", "1a", 0.6769, 0.1353, 0.1571], ["S", "1a", 0.7204, 0.4972, 0.838]], "relaxed_in": "r²SCAN", "starting_structure": "a calculated one from the Open Quantum Materials Database"}, "ground_state": {"method": "r²SCAN", "program": "dft", "energy_above_hull_meV_per_atom": 16, "magnetic_order": "none"}, "notes_on_the_results": {"notes": ["The electrons' response keeps r²SCAN's own gap, which is about 1.0 eV on its k-mesh, though a mesh can miss the band edges. The cell is clamped, as above its acoustic resonances, so the part that a piezoelectric strain adds is left out.", "The product n³r is largest for about the same light and field as r."]}, "run_times": {"this_property": ["r²SCAN DFPT Raman tensors and χ⁽²⁾ with their ground state (8 atoms, 4×4×4 k-mesh, 6×6×6 k-mesh for the density and further k-points of its own for the field's response): 7.7 min on 16 vCPUs (Intel Xeon).", "r²SCAN DFPT Γ-point phonons, permittivity and Born charges with their ground state (8 atoms, 5×5×5 k-mesh, further k-points of its own for the field's response): 3.2 min on 16 vCPUs (Intel Xeon).", "Together these used 2.9 vCPU-hours."]}}